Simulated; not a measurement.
{"formula": "Sc3Ti", "space_group": "P6_3/mmc", "property": "altermagnetism and spin splitting", "method": {"name": "r²SCAN", "program": "dft", "known_error": "Its classing of a given order agreed with a second analysis for all 137 antiferromagnets in our tests, so it is as sure as the calculated order and structure."}, "notes": ["In the calculated order, spins are opposed in all of the Ti–Ti pairs at 4.51 Å and in none at 5.09 Å. The real crystal's pattern can be another.", "The remaining notes are on the crystal's structure and ground state.", "r²SCAN can give a metal moments that are too large, or that the real one lacks, and can choose the wrong order."], "structure": {"cell": {"a": 6.456, "c": 5.087}, "sites": [["Sc", "6h", 0.8292, 0.6584, 0.25], ["Ti", "2c", "1/3", "2/3", 0.25]], "relaxed_in": "r²SCAN", "starting_structure": "a calculated one from the Open Quantum Materials Database"}, "values": {"is_altermagnet": false, "largest_spin_moment_within_a_sphere_μB": 1.39}, "ground_state": {"method": "r²SCAN", "program": "dft", "energy_above_hull_meV_per_atom": 80, "magnetic_order": "antiferromagnetic"}, "notes_on_the_results": {"notes": ["It isn't an altermagnet, since an inversion takes one spin's atoms to the other's, which makes the two spins' bands the same at every k-point. None of the orders that were searched is one."]}}